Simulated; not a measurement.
{"formula": "Cd2P6O17", "space_group": "P2_1/c", "property": "point defect", "of": {"defect": "interstitial Cd"}, "method": {"name": "r²SCAN supercell at one k-point, searched from several starting structures in PBEsol, relaxed in VASP, given its energies by single points in our DFT code, corrected for its size, and set against HSE06's band edges", "program": "VASP 6.6.1 for the supercells' structures, with our DFT code for their energies, our DFT code for the band edges and the permittivity, and pydefect 0.10.1 for the correction", "known_error": "This sort of defect wasn't checked systematically, but donors' levels deeper than 0.1 eV were 0.4 eV from measured ones on average, and anion vacancies' 0.6 eV; formation energies were 0.5 eV off for Schottky and Frenkel pairs, nearly all in halides, and a like calculation of neutral oxygen vacancies was 0.8 eV off. All those tests but the oxygen vacancies' had VASP's energies for the supercells, and not our DFT code's. The cells weren't relaxed again in our DFT code, which would usually change the energies only slightly. A capture's relaxation and emission peak are more sensitive to that."}, "notes": ["The remaining notes are on the crystal's structure and ground state.", "The gap in r²SCAN is typically 20 to 30% too narrow, by our tests."], "caution": "Some of these results are doubtful; see the notes after them.", "values": {"host_band_gap_eV": 6.45, "stable_charges": [2, 0], "further_charges_may_be_stable": true, "transition_levels": [{"charges": "+2/0", "above_valence_band_eV": 4.11, "below_conduction_band_eV": 2.33}], "formation_energy_with_fermi_level_at_valence_band_top_eV": {"+2": -4.57, "+1": -0.41, "0": 3.65}, "formation_energy_with_fermi_level_in_mid_gap_eV": 1.88, "growth_for_these_energies": {"favours_the_defect": "most", "chemical_potentials_from_elements_at_0_K_eV": {"Cd": -1.63}, "in_equilibrium_with": ["elemental P", "solid CdP₂O₆ from the Materials Project", "solid CdP₄O₁₁ from the Materials Project"]}, "opposite_growth": {"chemical_potentials_from_elements_at_0_K_eV": {"Cd": -3.52}, "in_equilibrium_with": ["O₂ gas at 1000 K and 1 bar", "solid CdP₂O₆ from the Materials Project", "solid CdP₄O₁₁ from the Materials Project"], "adds_to_formation_energy_eV": 1.89}, "capture_of_a_carrier": {"charge_before": 0, "captures": "hole", "zero_phonon_line_eV": 4.07, "relaxation_energy_eV": 1.25, "mean_phonon_energy_meV": 57, "huang_rhys_factor": null, "classical_barrier_to_nonradiative_capture_eV": 1.6, "emission_peak_if_radiative_eV": 2.82, "emission_width_at_300_K_eV": 0.7}}, "structure": {"cell": {"a": 5.518, "b": 18.145, "c": 7.64, "beta": 111.66}, "sites": [["Cd", "4e", 0.4042, 0.0722, 0.6421], ["P", "4e", 0.0064, 0.0299, 0.1948], ["P", "4e", 0.2123, 0.6773, 0.0269], ["P", "4e", 0.2354, 0.6689, 0.4216], ["O", "2a", 0, 0, 0], ["O", "4e", 0.0115, 0.1178, 0.1578], ["O", "4e", 0.0136, 0.1275, 0.5345], ["O", "4e", 0.1019, 0.7402, 0.4605], ["O", "4e", 0.2392, 0.5117, 0.279], ["O", "4e", 0.2654, 0.0113, 0.3423], ["O", "4e", 0.3228, 0.6875, 0.2538], ["O", "4e", 0.442, 0.6651, 0.9751], ["O", "4e", 0.4503, 0.6396, 0.5841]], "relaxed_in": "r²SCAN", "starting_structure": "a measured one from the Crystallography Open Database"}, "ground_state": {"method": "r²SCAN", "program": "our DFT code", "energy_above_hull_meV_per_atom": 2, "magnetic_order": "none"}, "notes_on_the_results": {"notes": ["By its imaginary polar vibration the perfect crystal would distort at 0 K, and these numbers are for the undistorted form.", "Charges from +2 to 0 were calculated, in a supercell of 150 atoms whose images lie 10.9 Å apart. There, at one mean-value k-point, away from Γ, VASP relaxed seven defect structures with PBEsol, and then, with r²SCAN, the best at each charge that the defect held. A relaxation stops, often at its first step in the second functional, once it is predicted to gain under 4 meV more in the first or 8 meV in the second, and that gain is counted. One that runs out of steps may have up to 50 meV left. The size correction (after Kumagai and Oba) uses a static permittivity taken as 4.6 to 8.6 by axis. In our DFT code's perturbation theory with r²SCAN a polar vibration is imaginary, at 31i cm⁻¹, so the crystal has no static permittivity of its own, and that vibration is taken as real and very soft.", "Aligned by the mean electrostatic potential, HSE06's valence-band top lies 0.85 eV below r²SCAN's, and its conduction-band bottom 0.38 eV above r²SCAN's, whose gap is 5.21 eV with the supercell's settings. Unless it is said below, a deep level stays put while those edges move, so its depth changes by that edge's shift.", "The formation energies and levels are from single points in our DFT code with r²SCAN, at the same k-point, on the structures that VASP relaxed: the perfect cell's and the defect's at charges of +2, +1 and 0. The elements' energies are our DFT code's too, as the chemical potentials are. The structures, the spins, the orbitals that decide which states count and the relaxation that follows a capture are VASP's. So are r²SCAN's own gap and band edges above, and the energy by which the perfect crystal traps a carrier, which therefore compares only roughly with the energies here.", "The level (+2/0) takes more than one electron at once, but there the charge +1 lies 0.04 eV higher, so near that a negative U isn't shown.", "At a charge of +2, it has 6 O at 2.24 to 2.55 Å, and 2 O atoms have moved 1.0 to 1.3 Å off their sites. At a charge of 0, it has 6 O at 2.67 to 3.13 Å and 1 P at 3.22 Å.", "These energies put the crystal 2 meV per atom above its competing phases of other formulas, which is within the functional's error, so it is taken as level with them, which narrows the chemical potentials' range or fixes them. From its element at 0 K, whatever else that would form, it costs 1.63 eV less.", "At a charge of 0 the defect can capture a hole from the valence-band top, which frees 4.07 eV. The atoms then move, by 7.5 amu^½ Å in mass-weighted distance, and give 1.25 eV to phonons, so the emission peaks at 2.82 eV. Of that relaxation, 0.31 eV is the correction for the cell's size, mostly for the ions' polarisation beyond it. The motion and its forces are only those within the cell. By the forces that set off that motion, the phonons' mean energy is 57 meV, and so the Huang–Rhys factor is 22. That makes the band 0.63 eV wide at half its height in the cold, and 0.70 eV at 300 K. The two states' parabolas cross 1.6 eV up, which is the classical barrier to capture without light. Any error in HSE06's gap passes into these energies. This capture is at the level (+1/0), 4.07 eV above the valence-band top and 2.38 eV below the conduction-band bottom. That isn't among the levels above, since the state at a charge of +1 misses being stable by 0.04 eV where it comes nearest. In that state, with one unpaired electron and 67% of the atoms' spin on one Cd, it has 4 O at 2.38 to 2.84 Å. Stiff modes rule the phonons' mean energy, and far softer ones the atoms' motion, so that Huang–Rhys factor can't be trusted. The hole is taken from its band's edge, though by this method it first traps itself in this crystal, by 1.11 eV, which would lower the zero-phonon line by as much. In our tests in GaN, this method's emission peaks were 0.15 to 0.9 eV too low.", "No run was made at a negative charge, since the search stops where PBEsol shows no level of the defect's own for more electrons, so such a state isn't ruled out.", "O₂ is taken as no richer than at 1000 K and 1 bar, and all else is at 0 K. With the Fermi level less than 2.28 eV above the valence-band top its energy is below zero, so it would form until it had pushed the Fermi level back.", "Each charge's spin was chosen at a k-point that splits degenerate levels, and in PBEsol unless another came close there, so a higher one may be the true one. Only its likeliest places were calculated, so a lower one may have been missed. Only the nearest neighbours are listed, so longer bonds may be left out. HSE06 often makes so wide a gap too narrow, by a few tenths of an eV or, in the widest, by over 2 eV, so levels may lie further from one edge or both than is given, and one just inside the true gap may be missed. The edges' error also passes into the formation energies of charged states, and of those with a shallow or localised carrier."]}, "run_times": {"this_property": ["Our DFT code, r²SCAN single point (50 atoms, 16 k-points): 8 s on 16 vCPUs (AMD EPYC).", "Our DFT code, HSE06 single point with band energies (50 atoms, 10 k-points, bands at 3 k-points): 4.5 min on 32 vCPUs (Intel Xeon).", "Our DFT code, r²SCAN single point with band energies (50 atoms, 24 k-points, bands at 4 k-points): 15 s on 16 vCPUs (AMD EPYC).", "Our DFT code, r²SCAN DFPT Γ-point phonons, permittivity and Born charges with their ground state (50 atoms, 16 k-points, further k-points of its own for the field's response): 6.1 min on 16 vCPUs (Intel Xeon).", "pydefect, finite-size charge corrections, 9 runs: 2 to 4 s each on 4 vCPUs (AMD EPYC), summing to 25 s.", "Our DFT code, r²SCAN single point, 4 runs (1 k-point): from 75 s (151 atoms) to 3.2 min (151 atoms, spin-polarised, charged cell) on 4 vCPUs (Intel Xeon), summing to 7.4 min.", "Its runs, timed or not, include those on the perfect crystal, and any on an element, but not those behind its hull of competing phases."]}}